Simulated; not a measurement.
{"formula": "CdO", "space_group": "P6_3mc", "property": "infrared spectrum", "method": {"name": "r²SCAN, from the harmonic vibrations at Γ and the Born charges", "program": "dft", "known_error": "In our tests of r²SCAN on 200 measured infrared and Raman lines of 41 crystals, half of the frequencies were within 1.6% and nine in ten within 7%, soft ones worst, but no intensity was compared with a measurement."}, "notes": ["By symmetry, the optical modes are 2E2, seen in Raman spectra alone; A1 + E1, seen in both Raman and infrared spectra; and 2B1, seen in neither.", "Only a few kinds of bond are examined in naming a mode's motion, so it may also stretch others.", "The lines are at their harmonic, transverse frequencies. Stability away from Γ wasn't calculated. Intensities are areas, averaged over directions and for a mole of the formula as it's written. A relative one has the largest as 100, and is null where symmetry forbids the line. Brackets give the direction of the field that is absorbed. Only the main shares of the kinetic energy are given.", "The remaining notes are on the crystal's structure and ground state.", "The gap of an oxide of Zn, Cd, In or tetravalent Sn in r²SCAN is often half the real one."], "caution": "Some of these results are doubtful; see the notes after them.", "values": {"infrared_active_lines": 2, "strongest_line_cm-1": null}, "structure": {"cell": {"a": 3.652, "c": 5.626}, "sites": [["Cd", "2b", "1/3", "2/3", 0], ["O", "2b", "1/3", "2/3", 0.3947]], "relaxed_in": "r²SCAN", "starting_structure": "a calculated one from the Open Quantum Materials Database"}, "ground_state": {"method": "r²SCAN", "program": "dft", "energy_above_hull_meV_per_atom": 78, "magnetic_order": "none"}, "notes_on_the_results": {"notes": ["In r²SCAN the least direct gap is only 0.18 eV, under our limit of 0.3 eV, below which the response to a field may not be converged. So the spectrum's numbers are only as calculated, and none but the number of lines counts as a value.", "The Born charges, as means over directions and each element's atoms, are 2.36 for Cd and −2.36 for O.", "The highest longitudinal wave lies at 449 cm⁻¹.", "The remaining notes are on the crystal's structure and ground state.", "The crystal's relaxation began in space group Cmc2_1 with 4 atoms in the primitive cell, and ended within 0.03 Å of the higher symmetry of space group P6_3mc.", "Started from a learned potential's guess instead, DFT relaxes the crystal into another form, with space group P6_3/mmc and 15.32 Å³ per atom, which is 30 meV per atom lower.", "The crystal lies 78 meV per atom above another structure of this formula, a measured one (COD 9006671) in space group Fm-3m."]}, "run_times": {"this_property": ["r²SCAN DFPT Γ-point phonons, permittivity and Born charges with their ground state (4 atoms, 600 k-points, 2,560-point k-mesh for the density and further k-points of its own for the field's response): 29 s on 16 vCPUs (AMD EPYC)."]}}